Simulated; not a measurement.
{"formula": "KLiPaSe3", "space_group": "Cmcm", "property": "refractive index and optical absorption", "method": {"name": "r²SCAN+rVV10 by independent particles, moved to HSE06's gap, without excitons, local fields, phonons or spin–orbit coupling", "program": "dft", "known_error": "We have no test on magnets, and in our tests on 54 other crystals with direct gaps over 1.2 eV, it missed the refractive index measured below the gap by 3% on average."}, "notes": ["Spin–orbit coupling, which is left out, splits a partly filled f shell, and may change the gap and this spectrum markedly.", "The onsets share the error of HSE06's gap. We have no test on such magnets, and in our tests on four magnetic dioxides of actinides HSE06 missed the measured gap by 0.3 eV on average.", "The remaining notes are on the crystal's structure and ground state.", "Few compounds of Pa have been made, so a missing competing phase is likelier than usual.", "A partly filled 5f shell has several states in r²SCAN, and a calculation can end in one that is up to 0.1 eV per atom above the lowest, with another gap and another ranking of the magnetic orders.", "r²SCAN puts the filled 5f levels of protactinium too high and the empty ones too low, so the real gap may be much wider than r²SCAN's.", "With spin–orbit coupling a gap in r²SCAN+rVV10 is usually too narrow, so it needn't be nearer the real one than the gap without.", "r²SCAN+rVV10 can choose the wrong magnetic order, or give one to a crystal that really has none."], "caution": "Some of these results are doubtful; see the notes after them.", "structure": {"cell": {"a": 4.257, "b": 14.027, "c": 10.996}, "sites": [["K", "4c", 0, 0.2572, 0.25], ["Li", "4c", 0, 0.5359, 0.25], ["Pa", "4a", 0, 0, 0], ["Se", "4c", 0, 0.9381, 0.25], ["Se", "8f", 0, 0.37, 0.5562]], "relaxed_in": "r²SCAN+rVV10", "starting_structure": "a calculated one from the Open Quantum Materials Database"}, "values": {"refractive_index_at_long_wavelengths": 2.2, "electronic_permittivity": 4.85, "refractive_index_at_589_nm": 2.31, "refractive_index_at_589_nm_by_polarisation": {"along a": 2.4, "along b": 2.18, "along c": 2.33}, "birefringence_at_long_wavelengths": 0.178, "birefringence_at_589_nm": 0.216, "abbe_number": null, "onset_of_direct_absorption_at_1_per_μm_eV": 2.61, "onset_above_band_gap_eV": 0.24, "onset_of_direct_absorption_at_10_per_μm_eV": 4.46, "direct_absorption_at_589_nm_per_μm": 0, "efficiency_of_an_ideal_solar_cell_0.5_μm_thick_by_direct_absorption_percent": 9.5}, "ground_state": {"method": "r²SCAN+rVV10", "program": "dft", "energy_above_hull_meV_per_atom": 0, "magnetic_order": "antiferromagnetic"}, "notes_on_the_results": {"notes": ["Every transition is moved up by 1.52 eV, which makes the least direct gap 2.38 eV, as in HSE06. That is also its band gap, to within 0.02 eV.", "The transition across r²SCAN+rVV10's least direct gap is forbidden or nearly so: its Kane energy 2|p|²/m is under 0.01 eV. The first transition at that point whose mean Kane energy is 1 eV or more lies 2.71 eV higher.", "Some polarisation reaches 1 per μm at 2.41 eV, and at 2.90 eV all of them do, a spread of 0.49 eV. By axis, it is first reached at 2.44 eV along a, 2.80 eV along b and 2.41 eV along c. In between, the strongest absorption falls back to 0.62 per μm, at 2.55 eV.", "Up to 9 eV, the mean ε₂, smoothed by 0.1 eV, has 5 peaks, of which the lowest in energy and the most prominent are 0.37 at 2.9 eV, 7.7 at 5.2 eV, 6.7 at 6.6 eV and 6.4 at 8.6 eV.", "The mean index rises by 0.0949 from 656 to 486 nm, for an Abbe number of 13.8, which doesn't count, since the crystal absorbs at or near those wavelengths.", "Sunlight (AM1.5G) offers 7.9 mA/cm² above the band gap of 2.37 eV, of which a film 500 nm thick on a mirror, with no reflection at its front, absorbs 5.0. With only the radiative loss of a perfect absorber with that gap, a film's efficiency would be 9.5%. That is as uncertain as the absorption near the edge.", "The shift exceeds the gap that it corrects, so the strength of the absorption near the edge is uncertain. Where that absorption is strong, the index is uncertain too, even at long wavelengths. In a magnet one shift for all transitions is crude, and those within an ion's own shell, which colour many such crystals, are missing. With Pa, spin–orbit coupling could lower the edge by anything from almost nothing to about 1.2 eV, and no value from this spectrum is corrected for that. If p, d or f levels of Pa form a band edge, spin–orbit coupling mixes them, which can brighten a weak or forbidden transition, though not one that parity forbids, and can shrink the spread between polarisations. r²SCAN+rVV10 misplaces the f levels of Pa, so the transitions from or to them are unreliable.", "The remaining notes are on the crystal's structure and ground state.", "The ground state's moments on protactinium are the spins alone, without the orbital moments that spin–orbit coupling brings. The real moments on protactinium, and their order, may be quite different, or they may vanish.", "The ground state's band edges weren't searched for again with spin–orbit coupling, so its gap with that may be too wide."]}, "run_times": {"this_property": ["HSE06 single point with band energies, 2 runs (24 atoms, 12 k-points, bands at 8 k-points, spin-polarised): 16 to 18 min each on 32 vCPUs (Intel Xeon).", "PBEsol+U single point, 2 runs (24 atoms, 4 k-points, spin-polarised): 39 s to 7.5 min each on 4 vCPUs (Intel Xeon).", "PBEsol+U search for the lowest filling of the orbitals (24 atoms, 4 k-points, spin-polarised, light settings): 9.1 min on 4 vCPUs (Intel Xeon).", "r²SCAN+rVV10 single point with independent-particle optics, 2 runs (24 atoms, 72 k-points, spin-polarised): 57 s (1 k-point for the optics, 85 empty bands) and 3.3 h (165 empty bands, k·p interpolation between the k-points) on 16 vCPUs.", "Together these used 72 vCPU-hours."]}}